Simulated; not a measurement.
{"formula": "RbPbCoCl5", "space_group": "C2/c", "property": "relaxed structure and formation energy", "method": {"name": "r²SCAN+U+rVV10 (U = 2.3 eV on Co)", "program": "dft", "known_error": "On oxides and halides with a U in our tests, it missed measured formation enthalpies by 0.03 eV per atom and volumes by 2% on average. Its competing phases and elements may have used any of our builds. Put on one zero, their energies agreed within 0.13 meV per atom in nine of ten, but about one magnetic run in fifty ended in another state."}, "notes": ["A learned potential took the relaxation's first steps, and DFT finished it. No distortion of lower symmetry was looked for, except any that an order of spins or orbitals brings, so the crystal may be unstable against one.", "The values with spin–orbit coupling rest on a further run, with no atom moved and the spins started along c. All the others leave it out. In our tests on four compounds of Pb, formation energies lay 0.12 eV per atom below measured enthalpies on average without the coupling, and 0.03 below with it.", "The hull is built from a list of measured and predicted phases of these elements, in the same method. Most of those were relaxed by a learned potential and then loosely by DFT, which in a few left the potential's cell as it was.", "The energies of the metals with a U, and of O₂, F₂ and Cl₂, each have a shift that is fitted to measured formation enthalpies.", "A label such as Cl1 counts that element's sites, in the structure's order.", "The formation energy is relative to bcc Rb, fcc Pb, Co's fitted energy and Cl₂'s fitted energy.", "Our list of phases has no other structure of this formula, so none was compared.", "In our tests on five chlorides and bromides, the gap in r²SCAN with a U was up to 1.5 eV too narrow.", "With spin–orbit coupling a gap in r²SCAN+U+rVV10 is usually too narrow, so it needn't be nearer the real one than the gap without.", "r²SCAN+U+rVV10 can choose the wrong magnetic order, or give one to a crystal that really has none."], "caution": "Some of these results are doubtful; see the notes after them.", "values": {"formation_energy_eV_per_atom": -1.434, "energy_above_hull_meV_per_atom": 69, "band_gap_eV": 3.13, "gap_is_direct": true, "least_direct_gap_eV": 3.13, "density_g_per_cm3": 3.53, "volume_Å3_per_atom": 31.08, "magnetic_order": "antiferromagnetic", "kind_of_order_is_decided_in_this_method": true, "net_moment_μB_per_formula_unit": 0.0, "formation_energy_with_spin_orbit_eV_per_atom": -1.394, "band_gap_with_spin_orbit_eV": 2.98, "dimensions_of_bonding": 3, "is_polar": false, "nearest_neighbours_Å": {"Co–Cl": 2.28, "Pb–Cl": 2.76, "Rb–Cl": 3.13}, "neighbours": {"Rb": "9 Cl (5 at 3.13 to 3.30 and 4 at 3.90 to 3.97 Å)", "Pb": "6 Cl (2 at 2.76, 2 at 2.93 and 2 at 2.95 Å) [PbCl₆ octahedron, angles 81 to 99°]", "Co": "4 Cl (2 at 2.28 and 2 at 2.30 Å) [CoCl₄ tetrahedron, angles 103 to 115°]", "Cl1": "2 Pb at 2.76 Å (124° apart) and 1 Rb at 3.13 Å", "Cl2": "1 Co at 2.28 Å, 1 Pb at 2.93 Å and 2 Rb at 3.23 and 3.90 Å", "Cl3": "1 Co at 2.30 Å, 1 Pb at 2.95 Å and 2 Rb at 3.30 and 3.97 Å"}, "lowest_mixture_of_other_formulas": [{"formula": "RbPb2Cl5", "space_group": "P2_1/c", "share_of_atoms": 0.5, "formation_energy_eV_per_atom": -1.628, "structure_is_by_analogy": true}, {"formula": "RbCoCl3", "space_group": "P6_3/mmc", "share_of_atoms": 0.312, "formation_energy_eV_per_atom": -1.568, "structure_is_from": "the Materials Project"}, {"formula": "CoCl2", "space_group": "R-3m", "share_of_atoms": 0.188, "formation_energy_eV_per_atom": -1.06, "structure_is_from": "the Materials Project"}], "energy_above_that_mixture_meV_per_atom": 69}, "structure": {"cell": {"a": 9.009, "b": 12.363, "c": 9.739, "beta": 113.53}, "sites": [["Rb", "4e", 0, 0.3589, 0.25], ["Pb", "4a", 0, 0, 0], ["Co", "4e", 0, 0.6858, 0.25], ["Cl", "4e", 0, 0.1057, 0.25], ["Cl", "8f", 0.124, 0.211, 0.6333], ["Cl", "8f", 0.1703, 0.4216, 0.9403]], "relaxed_in": "r²SCAN+U+rVV10 (U = 2.3 eV on Co)", "before_relaxation": {"source": "a calculated one from the Alexandria database", "space_group": "C2/c", "cell": {"a": 9.263, "b": 12.421, "c": 10.189, "beta": 113.75}, "sites": [["Rb", "4e", 0, 0.3516, 0.25], ["Pb", "4a", 0, 0, 0], ["Co", "4e", 0, 0.6856, 0.25], ["Cl", "4e", 0, 0.0951, 0.25], ["Cl", "8f", 0.1163, 0.2119, 0.6356], ["Cl", "8f", 0.1703, 0.423, 0.9231]]}}, "notes_on_the_results": {"notes": ["The lowest orders that were compared lie within 1 meV per magnetic atom of each other, so in this method the crystal would order only below about 10 K, if at all, unless other pairs of spins couple more strongly.", "Through its 6 Cl, Pb shares corners with 2 Pb (Pb–Cl–Pb 124°) and 4 Co. Through its 4 Cl, Co shares corners with 4 Pb. That count leaves out Rb.", "Occupations of the d shells' natural orbitals, out of 1 for each spin, with U = 2.3 eV on Co: Co, majority 1.00 × 4, 0.99 and minority 0.99 × 2, 0.12, 0.10, 0.09.", "The electrons with a U may settle in several states, and this is the lowest that a search found in this cell.", "The band gap is direct, at the zone-boundary point k = (0, 1, 0). Here k is in the reciprocal axes of the conventional cell."]}, "run_times": {"relaxation_and_ground_state": ["The learned potential PET-OMat, first guess at the structure, which DFT may not use (16 atoms): 10 s on 4 vCPUs (AMD EPYC).", "r²SCAN+U+rVV10 single point, 18 runs (spin-polarised): from 12 s (16 atoms, 3×3×3 k-mesh) to 53 s (16 atoms, 84 k-points) on 16 vCPUs (Intel Xeon), summing to 7.4 min.", "r²SCAN+U+rVV10 single point, 3 runs (16 atoms, light settings): from 23 s (3×3×3 k-mesh) to 47 s (16 k-points, spin-polarised) on 4 vCPUs (Intel Xeon), summing to 1.8 min.", "r²SCAN+U+rVV10 search for the lowest filling of the orbitals, 2 runs (16 atoms, 9 k-points, spin-polarised, light settings): 60 s to 4.6 min each on 4 vCPUs (Intel Xeon).", "r²SCAN+U+rVV10 relaxation (16 atoms, 3×3×3 k-mesh, spin-polarised, 6 steps): 31 s on 16 vCPUs (Intel Xeon).", "r²SCAN+U+rVV10 single point with band energies, 3 runs (16 atoms, spin-polarised): from 17 s (16 k-points, bands at 11 k-points) to 87 s (84 k-points, bands at 57 k-points) on 16 vCPUs (Intel Xeon), summing to 2.4 min.", "r²SCAN+U+rVV10+SOC single point with band energies, 2 runs (16 atoms, 16 k-points): 49 s (bands at 11 k-points) and 80 s (with a search for the band edges over many further k-points) on 16 vCPUs (Intel Xeon).", "Together these used 3.8 vCPU-hours."]}}